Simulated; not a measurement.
{"formula": "K3Ce2YSe6", "space_group": "C2/m", "property": "effective masses", "method": {"name": "r²SCAN+rVV10 without spin–orbit coupling or phonons, as the bare bands' conductivity masses, averaged over each edge's carriers at 300 K", "program": "The DFT code and BoltzTraP2 26.3.1"}, "notes": ["A carrier's mass is the harmonic mean over directions.", "The distance to the next band is the least at one k-point, among the states within 0.1 eV of the edge.", "The moments are held in their order, which a real crystal may have lost at 300 K. Another order, even of nearly the same energy, can halve or double a heavy mass.", "Values are capped at 50 mₑ. A heavier mass is only rough, and the interpolation's noise can make it far too light.", "Coordinates of k are in the reciprocal axes of the conventional cell.", "The remaining notes are on the crystal's structure and ground state.", "r²SCAN leaves the 4f electron of trivalent Ce at the Fermi level, which can make an insulator a metal. A partly filled 4f shell has several states in r²SCAN, and a calculation can end in one that is up to 0.1 eV per atom above the lowest.", "r²SCAN+rVV10 can choose the wrong magnetic order, or give one to a crystal that really has none."], "caution": "Some of these results are doubtful; see the notes after them.", "values": {"electron_mass_mₑ": 9.8, "electron_masses_by_direction_mₑ": {"at 4° from a": 8.4, "along b": 8.9, "at 4° from the normal to the ab plane": 13}, "electron_density_of_states_mass_mₑ": 9.9, "effective_density_of_conduction_states_at_300_K_per_cm3": 7.8e+20, "conduction_bottom_at": "zone-boundary point k = (0, 1, 0)", "distance_to_the_next_conduction_band_of_its_spin_eV": 0.0, "hole_mass_mₑ": "over 50", "hole_masses_by_direction_mₑ": {"at 8° from [10−1]": "over 50", "along b": "over 50", "at 12° from [101]": "over 50"}, "hole_density_of_states_mass_mₑ": 32, "effective_density_of_valence_states_at_300_K_per_cm3": 4.6e+21, "valence_top_at": "Γ", "distance_to_the_next_valence_band_of_its_spin_eV": 1.52}, "structure": {"cell": {"a": 7.455, "b": 12.913, "c": 7.945, "beta": 108.25}, "sites": [["K", "2a", 0, 0, 0], ["K", "4g", 0, 0.3316, 0], ["Ce", "4h", 0, 0.1664, 0.5], ["Y", "2d", 0, 0.5, 0.5], ["Se", "4i", 0.2467, 0, 0.7122], ["Se", "8j", 0.2327, 0.3378, 0.7117]], "relaxed_in": "r²SCAN+rVV10", "starting_structure": "a calculated one from the Alexandria database"}, "ground_state": {"method": "r²SCAN+rVV10", "program": "dft", "energy_above_hull_meV_per_atom": 4, "magnetic_order": "antiferromagnetic", "kind_of_order_is_decided_in_this_method": false}, "notes_on_the_results": {"notes": ["The valence band comes within 0.02 eV of its top at the zone-boundary point k = (0, 1, 0) too.", "Holes, whose edge lies at Γ: 1400 mₑ at 8° from [10−1], 2000 along b and 2600 at 12° from [101], with a harmonic mean of 1800. Their band comes within 0.02 eV of that edge at the zone-boundary point k = (0, 1, 0), where the gap counts as direct. Their density-of-states mass, with all bands and valleys, is 32.4 mₑ. At the edge's own wavevector, the next band of its spin lies 1.52 eV lower. Among the states within 0.1 eV of the edge, that vertical distance is no smaller.", "HSE06 puts a band edge in another valley, so the masses may differ from these.", "The gap of these bands, 1.02 eV, is well under HSE06's, 2.94, so their edges may be other states than the real ones, or have other shapes.", "The conduction band may be cerium's 4f, which r²SCAN misplaces.", "The remaining notes are on the crystal's structure and ground state.", "The magnetic order is undecided, since the lowest states are too close to rank with confidence.", "The gap depends on the order: in r²SCAN+rVV10 and on the same k-points, another state, with a net moment of 2.0 μB per formula unit, has a gap that is 0.09 eV narrower.", "Beside the open 4f shell of trivalent Ce, the gap in r²SCAN+rVV10 usually opens at the 4f levels, and one of this size was typically a third of HSE06's in our tests."], "on_the_method": {"known_error": "We have no test on magnets or on bands as narrow as its electrons' and holes', whose masses depend strongly on the functional, and whose real carriers often hop as small polarons."}}, "run_times": {"this_property": ["r²SCAN+rVV10 single point with band energies, 5 runs (12 atoms, 108 k-points, spin-polarised): from 2.8 min (bands at 53 k-points) to 6.5 min (bands at 266 k-points) on 16 vCPUs (Intel Xeon), summing to 28 min.", "BoltzTraP2, band interpolation and Boltzmann transport (12 atoms, 14 bands, 544 irreducible k-points): 7 s on 4 vCPUs (Intel Xeon).", "Together these used 7.3 vCPU-hours."]}}